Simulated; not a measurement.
{"formula": "Ba6Bi2SbAt3", "space_group": "C2/m", "property": "Bader charges", "method": {"name": "r²SCAN+rVV10, with Bader's analysis of the density", "program": "our DFT code", "known_error": "In our tests on over 100 crystals, our DFT code's and VASP's mean charges of an element differed by 0.01 e in the median, and by about 0.3 e at most, in perchlorates, where our DFT code's match a calculation with all the electrons."}, "notes": ["A Bader charge is not an oxidation state: in a salt it's usually smaller, and in an alloy it also counts how the atoms share the space.", "Our own script averages the atoms' charges, and gives any maximum of the density on a bond between two like atoms of a non-metal or metalloid to those atoms.", "The values leave out spin–orbit coupling.", "The remaining notes are on the crystal's structure and ground state.", "Nearly all the compounds of At from which the hull is built are copies of like elements' compounds, so a missing competing phase is likelier than usual.", "Spin–orbit coupling, left out unless a result names it, is strong in At. In our r²SCAN tests it raised four astatides' formation energies by 0.2 eV per At atom, lowered KAtF₄'s by as much, and narrowed the astatides' gaps by up to 0.9 eV.", "The ground state's two gaps alone don't show whether spin–orbit coupling has inverted the bands.", "Without spin–orbit coupling, the gap in r²SCAN+rVV10 of a compound of Pb, Bi or Po can be far wider than the real one, as it is in PbTe and Bi₂Te₃.", "With spin–orbit coupling a gap in r²SCAN+rVV10 is usually too narrow, unless the bands are inverted, so it needn't be nearer the real one than the gap without."], "structure": {"cell": {"a": 8.851, "b": 15.329, "c": 8.856, "beta": 109.45}, "sites": [["Ba", "4i", 0.2585, 0, 0.7844], ["Ba", "8j", 0.237, 0.1652, 0.2156], ["Bi", "4g", 0, 0.3334, 0], ["Sb", "2a", 0, 0, 0], ["At", "2d", 0, 0.5, 0.5], ["At", "4h", 0, 0.1672, 0.5]], "relaxed_in": "r²SCAN+rVV10", "starting_structure": "a guess, made by putting other elements into another crystal's structure, with its cell estimated from like compounds, by learned potentials and a fit to DFT's volumes"}, "values": {"mean_charges_e": {"Ba": 1.33, "Bi": -1.81, "Sb": -1.86, "At": -0.82}, "mean_basin_volumes_Å3": {"Ba": 32.0, "Bi": 62.7, "Sb": 60.6, "At": 62.9}}, "ground_state": {"method": "r²SCAN+rVV10", "program": "our DFT code", "energy_above_hull_meV_per_atom": 0, "magnetic_order": "none"}, "run_times": {"this_property": ["Our DFT code, r²SCAN+rVV10 single point with Bader charges (12 atoms, 84 k-points): 23 s on 16 vCPUs (Intel Xeon)."]}}